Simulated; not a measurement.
{"formula": "Li6TlIrO6", "space_group": "R-3m", "property": "orbital make-up of the electronic states", "method": {"name": "r²SCAN, with Löwdin's projections of the states", "program": "our DFT code", "known_error": "In our tests on 61 crystals, our DFT code and VASP agreed within 0.05 eV on a centre and 1 point on a share nine times in ten, but another choice of orbitals often changes a share by 10 to 60% of itself, and typically moves a centre by 0.1 eV, or by 0.3 for an early metal's d and 0.7 for a metal's p."}, "notes": ["Our DFT code projects the states on free atoms' orbitals, made orthogonal by Löwdin's method, and our own script averages over energy, so counts and shares are approximate.", "A shell's centre is the mean energy of the middle 80% of its filled states, over all its element's atoms, and its marks are the means around their 10% and 90% points. Its count includes its share of the bonds, so a formally empty shell has one too.", "What a shell has below the lowest energy that is counted, as in the 2s bands of N, O and F, is left out, so its count can be short.", "Energies are from the valence-band top, and states are counted down to −12 eV, or −17 for Tl 6s. A shell may have gaps between its marks, so its centre is a mean and needn't be a level. Weight in a distant band can pull a mark far out, and the centre too.", "The shares of the highest filled and the lowest empty state are means over any states that are degenerate with them. Those within 0.3 eV can differ, since a flatter band nearby can outweigh that state.", "The rest of the states lies in shells that aren't named, such as most elements' outer s, or in no orbital, as between the atoms. Most metals' empty p shells aren't projected on, so their neighbours' counts and shares take in part of that weight.", "These states are calculated without spin–orbit coupling, which would split Ir 5d and Tl 6p.", "The remaining notes are on the crystal's structure and ground state.", "The magnetic orders were compared without spin–orbit coupling, which is strong on Ir, and can change which is lowest.", "r²SCAN can choose the wrong magnetic order, or give one to a crystal that really has none."], "caution": "The crystal's structure or ground state is in some doubt; see the notes after the results.", "values": {"filled_shells": {"Tl 6s": {"electrons_per_atom": 1.7, "centre_eV": -5.18, "lower_mark_eV": -7.3, "upper_mark_eV": -1.9}, "Tl 6p": {"electrons_per_atom": 0.8, "centre_eV": -3.87, "lower_mark_eV": -6.2, "upper_mark_eV": -1.5}, "Ir 5d": {"electrons_per_atom": 6.4, "centre_eV": -4.41, "lower_mark_eV": -6.6, "upper_mark_eV": -0.4}, "O 2p": {"electrons_per_atom": 5.2, "centre_eV": -3.44, "lower_mark_eV": -6.1, "upper_mark_eV": -1.7}}, "shares_within_0.3_eV_of_the_valence_band_top_percent": {"Ir 5d": 53, "O 2p": 40, "Tl 6p": 2, "Tl 6s": 1, "the rest": 4}, "shares_within_0.3_eV_of_the_conduction_band_bottom_percent": {"Ir 5d": 56, "O 2p": 38, "Tl 6p": 2, "Tl 6s": 1, "the rest": 3}, "shares_of_the_highest_filled_state_percent": {"Ir 5d": 50, "O 2p": 45, "Tl 6p": 1, "Tl 6s": 1, "the rest": 3}, "shares_of_the_lowest_empty_state_percent": {"Ir 5d": 57, "O 2p": 35, "Tl 6p": 3, "the rest": 4}}, "structure": {"cell": {"a": 8.204, "c": 7.175}, "sites": [["Li", "18f", 0.3403, 0, 0], ["Tl", "3b", 0, 0, 0.5], ["Ir", "3a", 0, 0, 0], ["O", "18h", 0.1167, 0.8833, 0.1556]], "relaxed_in": "r²SCAN", "starting_structure": "a calculated one, made by putting other elements into a structure from the Materials Project or the Crystallography Open Database and relaxing it with the learned potential PET-OMat"}, "ground_state": {"method": "r²SCAN", "program": "our DFT code", "energy_above_hull_meV_per_atom": 32, "magnetic_order": "antiferromagnetic"}, "notes_on_the_results": {"notes": ["The remaining notes are on the crystal's structure and ground state.", "A distortion to a lower symmetry strains the crystal by up to 1.0% and shifts atoms by up to 0.03 Å, which is averaged out in the structure that is given.", "Without a U, the gap in r²SCAN of a compound with moments on an open d shell can be several times too narrow."]}, "run_times": {"this_property": ["Our DFT code, r²SCAN single point with density of states (28 atoms, 108 k-points, 726-point k-mesh for the density of states, spin-polarised): 45 s on 16 vCPUs (AMD EPYC)."]}}